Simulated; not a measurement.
{"material": "amorphous SiO₂/largely crystalline HfO₂ with an oxide layer of Rb", "family": "dipole layers between amorphous silica and largely crystalline hafnia", "design": {"dopant": "Rb", "codopant": null, "share": 50}, "added_cations_1e14_per_cm2": {"Rb": 7.26}, "method": "Learned potentials made this structure. NEP89 quenched the two films, and PET-MAD relaxed them, and then, with every mass set to 25 u, melted the middle of the stack at 5000 K, held it at 3200 K for 4.5 ps, cooled it to 1400 K in 9 ps and then to 100 K, and relaxed it. r²SCAN at 500 eV (PAW, Γ point, dipole correction) then relaxed it for up to 12 steps, towards 0.12 eV/Å. Atoms tagged 0 stayed where the potentials put them, and those tagged 2 moved as one body. The undoped stacks' and crystalline oxides' values were calculated beforehand in the DFT code, with the same PAW files. A threshold shift is the vacuum step of a blank, which is the same stack with a layer of HfO₂, less this stack's.", "check_against_measurements": "This method missed its check: for six elements, differences between mean shifts were 0.32 V off, where 0.25 was allowed and predicting no change gives 0.44. That supports a large change's direction, and not its size. The other quantities are unchecked. No measured shift was compared for Rb.", "limits": "There is no silicon channel, gate metal or fixed charge, and the layer was put at the interface by hand. The potentials have no explicit long-range electrostatics. PET-MAD's energies favour large dipoles more than r²SCAN's do, so it probably exaggerates differences between layers. The slab's free faces can set its gap. The melt's height is fixed by an assumed volume for each oxide, which the added thickness mostly repeats.", "note": "This is one small glass. Its step scatters from glass to glass by 0.6 to 1.2 V, depending on the layer, so only the mean of many is a prediction. A state's shares are as the DFT code divides it among the atoms, and another division would give other shares.", "zero_of_the_shifts": "The blank only adds HfO₂ to HfO₂, which should shift nothing, yet its vacuum step lies 0.26 ± 0.05 V from that of the stack with no layer, for an unknown cause. So the zero of these shifts is unsure by about that much, and those from the blank were mostly more negative than the measured ones.", "threshold_shift_of_all_cells_V": {"mean": -2.166, "standard_error": 0.126, "cells": 112, "mean_from_the_stack_with_no_layer": -1.906}, "r2SCAN": {"vacuum_step_hafnia_less_silica_eV": 1.214, "slab_gap_eV": 2.548, "highest_filled_state_shares": {"O": 0.95, "Si": 0.0, "Hf": 0.04, "Rb": 0.0}, "lowest_empty_state_shares": {"O": 0.67, "Si": 0.24, "Hf": 0.0, "Rb": 0.09}, "threshold_shift_V": -2.304, "largest_force_left_eV_per_angstrom": 0.12, "dopants": {"Rb": {"effective_coordination_number": 5.02, "oxygen_bond_angstrom": 2.882, "share_of_its_oxygens_on_Si": 0.47, "share_of_its_oxygens_on_Hf": 0.59}}, "Si_O_Si_bridges": 46, "oxygens_on_one_Si": 4, "O_O_bonds": 0}, "structure_from_the_learned_potentials": {"cell_angstrom": [10.5, 10.5, 30.0], "elements": "O O O Si O O Si Si O O O O O O Si O O Si Si O O O Si O O Si Si Si Si O O O Si Si O O O O O O O O O Si O Si O O O O O O Si Si Si O Si O Si O Si O O Si O Si Si O O O O O O O Hf Hf O O O Hf O O O Hf O Hf Hf O O O O Hf O Hf O O Hf O Hf O Hf O O Hf O Hf O O O O O O Hf O O O O Hf Hf Hf O O O O O Hf O Hf O O O Hf Hf Hf O O Hf O Hf O O O O O O Rb Rb Rb Rb O Rb O Rb Rb Rb O", "tags": "010101000100110001111001111100000010100001110011001100111000000011110011212111122111122221111111211112222122122221112211222111121211211221221121111111111111", "positions_angstrom": [[1.491, 1.993, 9.064], [5.114, 6.045, 11.724], [9.067, 2.102, 5.558], [7.498, 9.839, 11.709], [9.126, 8.83, 7.716], [3.866, 7.985, 12.983], [10.117, 4.784, 8.44], [3.852, 3.66, 6.727], [1.049, 8.034, 7.783], [4.336, 9.34, 10.392], [8.272, 7.332, 5.716], [5.706, 0.946, 8.285], [7.584, 2.108, 9.99], [0.211, 10.209, 9.075], [5.2, 6.271, 7.342], [8.322, 10.027, 5.521], [3.523, 3.583, 8.288], [0.8, 0.851, 10.0], [2.177, 4.067, 12.257], [0.537, 4.266, 12.385], [8.692, 8.784, 11.948], [2.605, 4.09, 5.815], [10.39, 8.672, 8.719], [7.989, 0.834, 12.239], [9.121, 6.153, 11.867], [8.605, 1.991, 11.271], [4.751, 9.332, 13.301], [9.724, 4.68, 11.589], [1.323, 4.971, 6.19], [8.034, 4.657, 5.912], [4.728, 7.453, 6.336], [4.507, 6.543, 8.789], [7.152, 0.854, 9.036], [3.943, 8.838, 6.632], [2.93, 7.265, 10.589], [4.949, 4.838, 6.638], [10.039, 4.629, 10.005], [9.481, 3.463, 7.736], [6.614, 1.457, 5.84], [8.233, 0.871, 7.818], [0.058, 4.29, 5.45], [7.203, 10.086, 10.094], [2.57, 3.871, 10.671], [3.875, 7.977, 9.499], [1.112, 4.947, 7.818], [1.286, 8.006, 6.17], [10.114, 1.532, 10.885], [3.861, 1.594, 10.194], [4.82, 10.1, 6.205], [6.773, 6.34, 7.603], [8.608, 3.499, 11.89], [10.218, 7.83, 10.095], [9.26, 3.594, 6.119], [5.319, 1.043, 6.695], [2.874, 2.767, 9.542], [2.61, 5.659, 12.616], [3.569, 0.172, 10.978], [9.29, 6.03, 7.801], [9.034, 8.709, 6.092], [0.013, 8.662, 5.442], [8.076, 6.075, 6.719], [2.578, 8.879, 5.782], [1.52, 6.485, 5.693], [8.101, 0.973, 6.195], [4.006, 0.127, 12.555], [3.717, 6.699, 11.94], [9.861, 7.646, 11.71], [0.538, 7.74, 12.772], [3.565, 8.89, 8.211], [4.25, 2.17, 6.299], [6.261, 9.319, 12.617], [4.785, 9.53, 14.887], [6.866, 5.477, 23.852], [6.033, 0.287, 20.575], [4.154, 5.714, 23.951], [4.572, 9.618, 20.11], [2.589, 0.088, 16.722], [7.283, 4.16, 20.758], [2.572, 5.824, 18.543], [4.27, 1.812, 23.991], [8.178, 0.363, 23.993], [3.233, 0.532, 19.593], [5.04, 5.231, 18.897], [6.042, 7.138, 18.552], [4.929, 7.009, 16.811], [6.935, 7.405, 23.165], [1.372, 3.67, 22.382], [5.232, 7.427, 24.384], [10.451, 3.594, 23.971], [5.144, 9.259, 18.111], [2.611, 8.586, 18.48], [1.068, 7.259, 18.979], [10.47, 5.682, 15.067], [1.674, 0.021, 18.521], [8.398, 1.413, 21.62], [7.51, 8.435, 19.115], [9.528, 9.185, 23.786], [0.503, 10.461, 20.518], [3.732, 5.791, 20.26], [5.542, 4.08, 16.206], [9.78, 1.652, 20.066], [7.994, 8.163, 24.558], [8.281, 6.287, 22.02], [9.144, 5.214, 23.545], [5.661, 2.061, 22.558], [1.38, 3.96, 18.806], [2.684, 2.221, 22.909], [4.864, 5.501, 22.136], [0.767, 1.923, 18.544], [2.3, 5.127, 23.388], [2.948, 0.103, 24.15], [8.453, 9.118, 22.076], [6.356, 3.983, 22.403], [8.696, 0.445, 19.019], [2.106, 6.974, 20.798], [2.376, 4.063, 20.579], [10.227, 6.874, 24.031], [4.143, 9.041, 23.621], [1.509, 6.536, 14.471], [9.106, 9.128, 19.937], [4.601, 3.762, 24.466], [5.462, 0.122, 24.111], [7.989, 3.401, 23.45], [0.08, 5.532, 18.451], [9.995, 7.299, 20.306], [3.645, 8.832, 16.674], [2.781, 3.477, 17.488], [9.355, 1.906, 23.328], [4.827, 7.496, 20.125], [0.176, 0.457, 23.938], [9.861, 3.641, 19.836], [4.027, 5.026, 16.901], [6.798, 0.221, 22.485], [8.897, 5.444, 20.134], [0.069, 8.977, 18.394], [2.847, 7.455, 23.847], [1.657, 0.325, 22.418], [2.879, 5.343, 15.303], [1.263, 6.932, 22.639], [5.768, 8.876, 22.218], [0.38, 1.996, 21.874], [0.038, 5.216, 21.965], [0.805, 8.901, 22.754], [3.29, 9.617, 21.836], [2.114, 8.036, 15.604], [6.27, 4.575, 10.005], [1.015, 3.134, 15.385], [7.433, 10.061, 16.839], [6.22, 6.046, 14.21], [1.917, 0.139, 10.968], [4.272, 1.941, 15.094], [7.674, 5.921, 18.677], [8.459, 4.574, 16.582], [1.334, 10.185, 13.891], [5.513, 2.436, 18.963], [2.616, 2.901, 13.185]]}, "structure_after_r2SCAN": {"cell_angstrom": [10.5, 10.5, 30.0], "elements": "O O O Si O O Si Si O O O O O O Si O O Si Si O O O Si O O Si Si Si Si O O O Si Si O O O O O O O O O Si O Si O O O O O O Si Si Si O Si O Si O Si O O Si O Si Si O O O O O O O Hf Hf O O O Hf O O O Hf O Hf Hf O O O O Hf O Hf O O Hf O Hf O Hf O O Hf O Hf O O O O O O Hf O O O O Hf Hf Hf O O O O O Hf O Hf O O O Hf Hf Hf O O Hf O Hf O O O O O O Rb Rb Rb Rb O Rb O Rb Rb Rb O", "tags": "010101000100110001111001111100000010100001110011001100111000000011110011212111122111122221111111211112222122122221112211222111121211211221221121111111111111", "positions_angstrom": [[1.491, 1.993, 9.064], [5.059, 6.518, 11.556], [9.067, 2.102, 5.558], [7.457, 9.864, 11.714], [9.126, 8.83, 7.716], [3.702, 8.249, 12.971], [10.117, 4.784, 8.44], [3.852, 3.66, 6.727], [1.049, 8.034, 7.783], [4.394, 9.4, 10.349], [8.272, 7.332, 5.716], [5.706, 0.946, 8.285], [7.578, 2.131, 9.973], [0.206, 10.22, 9.032], [5.2, 6.271, 7.342], [8.322, 10.027, 5.521], [3.523, 3.583, 8.288], [0.793, 0.845, 9.977], [2.233, 4.229, 12.229], [0.582, 4.251, 12.358], [8.611, 8.772, 11.946], [2.605, 4.09, 5.815], [10.39, 8.672, 8.719], [7.973, 0.863, 12.23], [9.191, 6.177, 11.895], [8.605, 2.007, 11.253], [4.675, 9.568, 13.257], [9.762, 4.698, 11.593], [1.323, 4.971, 6.19], [8.034, 4.657, 5.912], [4.728, 7.453, 6.336], [4.507, 6.543, 8.789], [7.152, 0.854, 9.036], [3.943, 8.838, 6.632], [2.802, 7.451, 10.523], [4.949, 4.838, 6.638], [10.048, 4.642, 10.001], [9.481, 3.463, 7.736], [6.614, 1.457, 5.84], [8.233, 0.871, 7.818], [0.058, 4.29, 5.45], [7.205, 10.1, 10.088], [2.586, 3.944, 10.632], [3.915, 8.002, 9.51], [1.112, 4.947, 7.818], [1.286, 8.006, 6.17], [10.104, 1.513, 10.867], [3.87, 1.65, 10.116], [4.82, 10.1, 6.205], [6.773, 6.34, 7.603], [8.643, 3.509, 11.888], [10.174, 7.855, 10.089], [9.26, 3.594, 6.119], [5.319, 1.043, 6.695], [2.843, 2.801, 9.536], [2.565, 5.842, 12.487], [3.586, 0.226, 10.886], [9.29, 6.03, 7.801], [9.034, 8.709, 6.092], [0.013, 8.662, 5.442], [8.076, 6.075, 6.719], [2.578, 8.879, 5.782], [1.52, 6.485, 5.693], [8.101, 0.973, 6.195], [4.033, 0.338, 12.432], [3.604, 6.971, 11.904], [9.844, 7.705, 11.712], [0.531, 7.933, 12.732], [3.565, 8.89, 8.211], [4.25, 2.17, 6.299], [6.197, 9.402, 12.611], [4.699, 9.927, 14.792], [6.773, 6.365, 23.61], [5.963, 1.118, 20.319], [4.06, 6.602, 23.71], [4.494, 10.448, 19.891], [2.47, 0.718, 16.439], [7.241, 5.034, 20.542], [2.521, 6.648, 18.283], [4.177, 2.699, 23.749], [8.084, 1.25, 23.752], [3.229, 1.4, 19.268], [5.0, 6.012, 18.757], [6.007, 7.918, 18.371], [4.884, 7.688, 16.653], [6.842, 8.292, 22.923], [1.278, 4.558, 22.141], [5.139, 8.315, 24.143], [10.358, 4.482, 23.729], [5.103, 9.999, 17.866], [2.582, 9.436, 18.413], [0.989, 8.115, 18.749], [10.655, 5.914, 15.089], [1.614, 0.866, 18.313], [8.321, 2.287, 21.364], [7.462, 9.254, 18.923], [9.435, 10.072, 23.545], [0.463, 11.34, 20.247], [3.643, 6.638, 20.051], [5.617, 4.692, 16.156], [9.708, 2.511, 19.82], [7.901, 9.05, 24.316], [8.188, 7.175, 21.779], [9.051, 6.102, 23.304], [5.568, 2.949, 22.316], [1.308, 4.821, 18.565], [2.591, 3.109, 22.668], [4.771, 6.389, 21.895], [0.694, 2.757, 18.25], [2.206, 6.015, 23.147], [2.855, 0.991, 23.909], [8.36, 10.006, 21.834], [6.262, 4.871, 22.162], [8.629, 1.304, 18.762], [2.031, 7.808, 20.569], [2.267, 4.928, 20.334], [10.134, 7.762, 23.789], [4.05, 9.929, 23.379], [1.569, 6.95, 14.475], [9.031, 9.992, 19.735], [4.508, 4.649, 24.224], [5.368, 1.01, 23.87], [7.896, 4.289, 23.208], [0.004, 6.411, 18.271], [9.947, 8.197, 20.102], [3.556, 9.454, 16.604], [2.778, 4.229, 17.35], [9.262, 2.794, 23.086], [4.766, 8.321, 19.904], [0.083, 1.344, 23.697], [9.776, 4.484, 19.53], [4.089, 5.677, 16.796], [6.704, 1.109, 22.244], [8.854, 6.306, 19.927], [0.012, 9.826, 18.137], [2.754, 8.342, 23.605], [1.564, 1.213, 22.176], [3.133, 5.916, 15.048], [1.17, 7.82, 22.398], [5.675, 9.763, 21.976], [0.291, 2.883, 21.618], [-0.077, 6.078, 21.695], [0.712, 9.788, 22.512], [3.2, 10.516, 21.578], [1.986, 8.482, 15.658], [5.865, 4.422, 10.298], [1.148, 3.393, 15.362], [7.428, 10.789, 16.648], [6.174, 6.596, 14.196], [1.939, 0.148, 10.902], [4.429, 2.417, 15.22], [7.648, 6.745, 18.429], [8.491, 5.071, 16.591], [1.32, 10.588, 13.9], [5.64, 3.281, 18.859], [2.831, 3.155, 13.172]]}, "run_times": ["melt and quench of 2 cells with the learned potential PET-MAD, 64 runs (156 atoms): 2,021 to 5,232 s each on 4 vCPUs (AMD EPYC, Intel Xeon).", "r²SCAN relaxation, 121 runs (156 atoms): 140 to 1,164 s each on 16 vCPUs (AMD EPYC, Intel Xeon).", "HSE06 single point, 4 runs (156 atoms): 389 to 1,005 s each on 16 vCPUs (AMD EPYC, Intel Xeon)."]}